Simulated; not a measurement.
{"formula": "Ca4Cu3Zn2P5", "space_group": "P6_3/mmc", "property": "spin–orbit splittings at the band edges", "method": {"name": "r²SCAN with spin–orbit coupling", "program": "dft", "known_error": "In our tests on 11 semiconductors with no atom heavier than tellurium, r²SCAN's split-off energies were typically 5% under the measured ones (in Carrier and Wei, arXiv:cond-mat/0403409), while its gaps are usually too narrow, and its spin splittings have had only one test against measurement (Sakano et al., arXiv:1205.3005)."}, "notes": ["The bands, and so the gap, were made self-consistent with spin–orbit coupling, with no atom moved.", "The crystal has an inversion, which with time reversal keeps every level twofold, so no band's spins are split."], "caution": "The crystal's structure or ground state is in some doubt; see the notes after the results.", "values": {"r²SCAN_gap_without_the_coupling_eV": 0.1, "r²SCAN_gap_with_the_coupling_eV": 0.09, "valence_top_at": "Γ", "conduction_bottom_at": "M", "valence_spin_splitting_meV": 0, "valence_spin_splitting_coefficient_α_eV_Å": 0, "conduction_spin_splitting_meV": 0, "conduction_spin_splitting_coefficient_α_eV_Å": 0}, "structure": {"cell": {"a": 4.013, "c": 37.248}, "sites": [["Ca", "4e", 0, 0, 0.0914], ["Ca", "4e", 0, 0, 0.1971], ["Cu", "2c", "1/3", "2/3", 0.25], ["Cu", "4f", "1/3", "2/3", 0.6438], ["Zn", "4f", "1/3", "2/3", 0.0244], ["P", "2d", "1/3", "2/3", 0.75], ["P", "4f", "1/3", "2/3", 0.1442], ["P", "4f", "1/3", "2/3", 0.5432]], "relaxed_in": "r²SCAN", "starting_structure": "a measured one from the Crystallography Open Database"}, "ground_state": {"method": "r²SCAN", "program": "dft", "energy_above_hull_meV_per_atom": 0, "magnetic_order": "none"}, "notes_on_the_results": {"notes": ["Without the coupling, neither edge is a threefold level that lies clear of the other bands, so no split-off energy is given.", "The remaining notes are on the crystal's structure and ground state.", "In r²SCAN, a gap as narrow as this crystal's is often half the real one, or less."]}, "run_times": {"this_property": ["r²SCAN+SOC single point with band energies (28 atoms, 49 k-points, with a search for the band edges over many further k-points): 41 s on 16 vCPUs (AMD EPYC)."]}}